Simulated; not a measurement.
{"formula": "SrAgScSe2S", "space_group": "Cmcm", "property": "phonon spectrum", "method": {"name": "harmonic phonons by finite displacements in r²SCAN", "program": "The DFT code for the forces and phonopy 4.13 for the interpolation, with our own scripts for the force constants and sums", "known_error": "In our tests of r²SCAN on insulators without moments, the highest optical frequency at Γ, without any longitudinal shift, was typically 1.3% from the measured one (91 crystals) and the entropy at 298 K 1.2% (62), with nine in ten within about 6 and 4%, but one soft polar mode was 30% too low."}, "notes": ["The force constants are from frozen waves at 6 distinct wavevectors, on a superlattice that is at least 8 Å across.", "The LO–TO splitting is from Born charges and ε∞ found by perturbation theory with r²SCAN.", "The optical frequencies at Γ are without the shift of the longitudinal modes.", "On a superlattice under 10 Å across the displacements may be off by 5% or more, since it has few of the long waves on which they rest.", "The sums over the modes are given whether or not the crystal survives to each temperature, and leave out anharmonicity and thermal expansion.", "An instability between the calculated wavevectors could be missed, as could a weak one to a uniform strain.", "The Debye temperature is that of a Debye spectrum with the same mean frequency, and can lie far from the usual one, which rests on the sound waves.", "The dispersion's lines are in the reciprocal axes of the conventional cell, and run from Γ up to the wave that doubles the primitive cell. A point with * is interpolated, which is least sure for the lowest branches, and can make a real mode imaginary. At ζ = 0 the longitudinal modes have their shift for that direction. On a superlattice under 10 Å across, a low mode with * can be off by half or more, as one was in our test of HfVGe.", "Wavevectors q are in the reciprocal axes of the conventional cell. After ≡ comes the shortest equivalent one.", "The remaining notes are on the crystal's structure and ground state.", "r²SCAN puts Cu's and Ag's filled d levels too high, so such a compound's gap is typically 0.6 to 1.1 eV too narrow, and can close."], "values": {"has_imaginary_modes": false, "highest_frequency_cm-1": 318, "optical_frequencies_at_gamma_cm-1": [14, 51, 58, 60, 62, 70, 82, 86, 89, 96, 97, 100, 105, 106, 112, 115, 126, 126, 135, 139, 149, 156, 191, 194, 198, 212, 217, 226, 229, 256, 263, 281, 283], "highest_longitudinal_frequency_at_gamma_cm-1": 309, "frequencies_at_zone_boundary_cm-1": {"q = (0, 0, 1/2)": [33, 33, 36, 36, 59, 59, 63, 63, 65, 65, 89, 89, 100, 100, 109, 109, 111, 111, 131, 131, 137, 137, 140, 140, 194, 194, 200, 200, 215, 215, 240, 240, 261, 261, 282, 282], "q = (1, 0, 0) ≡ (0, 1, 0)": [34, 46, 46, 49, 56, 61, 63, 66, 73, 77, 82, 86, 86, 91, 97, 100, 106, 106, 124, 124, 130, 136, 140, 158, 163, 185, 188, 196, 207, 213, 223, 243, 263, 281, 283, 294], "q = (1, 0, 1/2) ≡ (0, 1, 1/2)": [48, 48, 53, 53, 63, 63, 67, 67, 75, 75, 88, 88, 91, 91, 101, 101, 102, 102, 130, 130, 138, 138, 139, 139, 184, 184, 199, 199, 203, 203, 226, 226, 282, 282, 282, 282], "q = (1/2, 1/2, 0)": [54, 58, 59, 63, 65, 65, 71, 78, 79, 95, 96, 105, 111, 113, 117, 117, 118, 120, 126, 134, 136, 144, 144, 151, 178, 180, 189, 189, 194, 198, 219, 225, 252, 257, 311, 318], "q = (1/2, 1/2, 1/2)": [57, 57, 65, 65, 69, 69, 76, 76, 95, 95, 99, 99, 112, 112, 119, 119, 122, 122, 127, 127, 139, 139, 155, 155, 178, 178, 188, 188, 191, 191, 221, 221, 255, 255, 314, 314]}, "dispersion_cm-1": {"(ζ, 0, 0)": {"ζ = 0": [0, 0, 0, 14, 51, 60, 61, 62, 70, 82, 86, 89, 97, 97, 100, 105, 106, 112, 115, 126, 126, 135, 149, 156, 191, 194, 198, 212, 216, 217, 225, 229, 256, 263, 281, 309], "ζ = 1/2*": [54, 59, 60, 63, 63, 65, 71, 78, 79, 92, 99, 105, 110, 115, 116, 117, 119, 120, 127, 131, 136, 143, 143, 151, 180, 180, 189, 190, 194, 197, 219, 224, 252, 257, 311, 318], "ζ = 1": [34, 46, 46, 49, 56, 61, 63, 66, 73, 77, 82, 86, 86, 91, 97, 100, 106, 106, 124, 124, 130, 136, 140, 158, 163, 185, 188, 196, 207, 213, 223, 243, 263, 281, 283, 294]}, "(0, ζ, 0)": {"ζ = 0": [0, 0, 0, 14, 51, 58, 60, 62, 70, 82, 86, 90, 96, 97, 100, 105, 106, 115, 126, 126, 135, 139, 146, 149, 157, 191, 194, 198, 212, 219, 225, 230, 256, 281, 283, 293], "ζ = 1/2*": [23, 30, 31, 49, 50, 60, 60, 67, 67, 79, 84, 84, 90, 94, 102, 102, 103, 111, 124, 129, 136, 137, 139, 154, 160, 188, 192, 195, 209, 220, 221, 235, 261, 281, 283, 293], "ζ = 1": [34, 46, 46, 49, 56, 61, 63, 66, 73, 77, 82, 86, 86, 91, 97, 100, 106, 106, 124, 124, 130, 136, 140, 158, 163, 185, 188, 196, 207, 213, 223, 243, 263, 281, 283, 294]}, "(0, 0, ζ)": {"ζ = 0": [0, 0, 0, 51, 51, 58, 60, 62, 70, 82, 89, 89, 96, 97, 105, 106, 112, 115, 120, 126, 135, 139, 149, 156, 185, 191, 198, 212, 214, 217, 229, 251, 256, 263, 281, 283], "ζ = 1/4*": [17, 19, 35, 47, 47, 58, 61, 61, 69, 81, 84, 94, 94, 99, 107, 107, 110, 114, 122, 129, 136, 139, 145, 150, 190, 193, 197, 207, 214, 218, 233, 247, 258, 262, 281, 282], "ζ = 1/2": [33, 33, 36, 36, 59, 59, 63, 63, 65, 65, 89, 89, 100, 100, 109, 109, 111, 111, 131, 131, 137, 137, 140, 140, 194, 194, 200, 200, 215, 215, 240, 240, 261, 261, 282, 282]}}, "density_of_states": {"bin_width_cm-1": 20, "percent_of_modes": [0, 1, 9, 14, 11, 14, 10, 6, 4, 11, 6, 3, 4, 2, 3, 3]}, "mean_frequency_cm-1": 140, "mean_frequency_by_element_cm-1": {"Ag": 95, "Sr": 97, "Sc": 162, "Se": 130, "S": 226}, "debye_temperature_of_the_mean_frequency_K": 269, "widest_gap_cm-1": 0, "zero_point_energy_meV_per_atom": 26.1, "vibrational_free_energy_meV_per_atom": {"50 K": 25, "100 K": 20, "200 K": -4, "298 K": -39, "600 K": -189, "1000 K": -448}, "vibrational_entropy_J_per_K_mol_atoms": {"50 K": 5.5, "100 K": 15.2, "200 K": 29.4, "298 K": 38.7, "600 K": 55.7, "1000 K": 68.3}, "isochoric_heat_capacity_J_per_K_mol_atoms": {"50 K": 9.9, "100 K": 17.8, "200 K": 22.6, "298 K": 23.8, "600 K": 24.7, "1000 K": 24.8}, "isochoric_specific_heat_at_298_K_J_per_g_K": 0.332, "mean_on_site_force_constant_N_per_m": {"Ag": 81, "Sr": 55, "Sc": 78, "Se": 90, "S": 107}, "rms_displacement_along_one_axis_at_298_K_Å": {"Ag": 0.122, "Sr": 0.113, "Sc": 0.112, "Se": 0.1, "S": 0.105}, "rms_displacement_along_one_axis_at_0_K_Å": {"Ag": 0.046, "Sr": 0.047, "Sc": 0.053, "Se": 0.044, "S": 0.054}, "rms_displacement_by_axis_at_298_K_Å": {"Ag": {"a": 0.13, "b": 0.121, "c": 0.114}, "Sr": {"a": 0.097, "b": 0.106, "c": 0.133}, "Sc": {"a": 0.092, "b": 0.117, "c": 0.125}, "Se": {"a": 0.102, "b": 0.099, "c": 0.097}, "S": {"a": 0.092, "b": 0.105, "c": 0.116}}}, "structure": {"cell": {"a": 4.052, "b": 13.466, "c": 10.151}, "sites": [["Ag", "4c", 0, 0.4721, 0.25], ["Sr", "4c", 0, 0.744, 0.25], ["Sc", "4a", 0, 0, 0], ["Se", "8f", 0, 0.3619, 0.0443], ["S", "4c", 0, 0.0802, 0.25]], "relaxed_in": "r²SCAN", "starting_structure": "a calculated one from the Open Quantum Materials Database"}, "ground_state": {"method": "r²SCAN", "program": "dft", "energy_above_hull_meV_per_atom": 68, "magnetic_order": "none"}, "notes_on_the_results": {"notes": ["The zone's boundary is listed only where a wave doubles the cell. The softest mode there has 36% of its kinetic energy on Se, 28% on Ag and 21% on Sr, and moves the atoms mostly along b.", "The spectrum has no gap wider than 6 cm⁻¹."]}, "run_times": {"this_property": ["r²SCAN single point (12 atoms, 96 k-points): 29 s on 4 vCPUs (Intel Xeon).", "r²SCAN single point, 55 runs: from 8 s (12 atoms, 96 k-points) to 53 s (24 atoms, 48 k-points) on 16 vCPUs, summing to 25 min.", "r²SCAN DFPT permittivity and Born charges with their ground state (12 atoms, 81 k-points, further k-points of its own for the field's response): 58 s on 16 vCPUs (Intel Xeon).", "phonopy, phonon spectrum and thermal properties from given force constants (12 atoms): 4 s on 4 vCPUs (AMD EPYC).", "phonopy, phonon density of states from given force constants (12 atoms): 3 s on 4 vCPUs (AMD EPYC).", "phonopy, phonon dispersion from given force constants (12 atoms): 2 s on 4 vCPUs (AMD EPYC).", "Together these used 6.9 vCPU-hours."]}}